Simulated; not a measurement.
{"formula": "Ca2PtAlO6", "space_group": "P2_1/c", "property": "optical response and colour of a metal", "method": {"name": "r²SCAN", "program": "dft", "known_error": "In our tests on 21 metals, its reflectance near 633 nm missed the measured one by 4 percentage points in the median, but by 19 to 28 in copper, TiN and AuAl₂, and in an earlier test by 38 in VN."}, "notes": ["The spectrum is that of independent particles, without local fields or spin–orbit coupling. The free electrons' damping isn't calculated, but taken as 0.1 eV. The transitions between bands are smeared by 0.1 eV, and their lifetimes, which would smooth peaks and dips, are left out.", "A reflectance is a flat surface's at normal incidence, and the colour is that of its mirror reflection in daylight. They and ε are means over polarisations. The film is free-standing and has that mean ε, and the sunlight is AM1.5G. The sphere is far smaller than the wavelength, and a value for a range is a mean over photon energy.", "The lowest plasmon is taken as the first energy at which ε₁ rises through zero with an ε₂ under 2, or under 5 if that zero is sharp. The strongest peak of energy loss can lie far higher."], "structure": {"cell": {"a": 5.312, "b": 5.4, "c": 9.214, "beta": 125.18}, "sites": [["Ca", "4e", 0.2396, 0.0474, 0.75], ["Pt", "2a", 0, 0, 0], ["Al", "2d", 0.5, 0, 0.5], ["O", "4e", 0.1688, 0.201, 0.4588], ["O", "4e", 0.2574, 0.7126, 0.4569], ["O", "4e", 0.3373, 0.0188, 0.2561]], "relaxed_in": "r²SCAN", "starting_structure": "a calculated one from the Alexandria database"}, "values": {"unscreened_plasma_energy_of_free_electrons_eV": 1.8, "polarisation_of_plasmon_and_onset": "none, as they are those of the mean ε", "lowest_plasmon_eV": 1.06, "interband_onset_eV": null, "width_of_clear_window_above_plasmon_eV": 0.19, "reflectance_percent": {"450 nm": 17, "550 nm": 12, "633 nm": 10, "650 nm": 9}, "permittivity_at_633_nm": {"ε1": 3.5, "ε2": 0.65}, "interband_ε2": {"0.5 eV": 6.9, "0.75 eV": 1.3, "1 eV": 0.3, "1.25 eV": 0.97, "1.5 eV": 1.1, "2 eV": 0.57, "3 eV": 1.9, "5 eV": 5.5}, "colour_CIELAB": {"L*": 41, "a*": 0, "b*": -12, "C*": 12}, "sunlight_absorbed_by_an_opaque_piece_percent": 78, "daylight_through_a_10_nm_film_percent": 92, "width_of_hyperbolic_range_eV": 0.0, "absorption_of_a_small_sphere_in_water_um2_per_um3": {"400 to 700 nm": 3.1, "700 to 1350 nm": 7.1}, "mean_interband_ε2_from_800_to_2500_nm": 1.4}, "ground_state": {"method": "r²SCAN", "program": "dft", "energy_above_hull_meV_per_atom": 42, "magnetic_order": "none"}, "notes_on_the_results": {"notes": ["With the transitions between bands, the lowest plasmon lies at 1.06 eV, where the mean ε₁ rises through zero and ε₂, with the free electrons' part, is 0.62.", "Up to 8 eV, the mean ε₂ of the transitions between bands has local peaks of 1.2 at 1.4 eV, 6.6 at 4.6 eV and 4.1 at 6.8 eV. It is already over 1 at 0.3 eV, the lowest energy that is looked at, so no onset is given. But it falls under 1 higher up. Counting only energies below 5 eV, it stays there longest from 1.54 eV, and that stretch ends at 2.81 eV. It stays under 1 from the plasmon up to 1.26 eV, which is a clear window of 0.19 eV.", "Between 0.5 and 5 eV, a small sphere of it in water absorbs with its most prominent peak at 0.88 eV, where its cross-section for each volume is 87 μm² per μm³ and ε is −3.7 + 0.95i for the polarisation that absorbs most. The sphere's plasmon needs ε₁ near −3.5 and a small ε₂."]}, "run_times": {"this_property": ["r²SCAN single point with independent-particle optics (20 atoms, 280 k-points, 102 empty bands, k·p interpolation between the k-points): 47 min on 16 vCPUs (AMD EPYC)."]}}